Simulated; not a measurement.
{"formula": "Ti2Ru3Sb2", "space_group": "R3m", "property": "refractive index and optical absorption", "method": {"name": "r²SCAN by independent particles, moved to HSE06's gap, without excitons, local fields, phonons or spin–orbit coupling", "program": "dft", "known_error": "In our tests on 54 crystals with direct gaps over 1.2 eV, it missed the refractive index measured below the gap by 3% on average, while Abbe numbers were about a quarter too high, and absorption near the edge was often only half the measured."}, "notes": ["If p, d or f levels of Sb form a band edge, spin–orbit coupling mixes them, which can brighten a weak or forbidden transition, though not one that parity forbids.", "The onsets share the error of HSE06's gap. In our tests on 13 compounds of Ru, Rh or Os without moments, to which it gave under 2.3 eV, HSE06's gap was always wider than the measured one, by 0.35 eV on average."], "caution": "The crystal's structure or ground state is in some doubt; see the notes after the results.", "structure": {"cell": {"a": 4.375, "c": 21.272}, "sites": [["Ti", "3a", 0, 0, 0], ["Ti", "3a", 0, 0, 0.4925], ["Ru", "3a", 0, 0, 0.1241], ["Ru", "3a", 0, 0, 0.6186], ["Ru", "3a", 0, 0, 0.8724], ["Sb", "3a", 0, 0, 0.2528], ["Sb", "3a", 0, 0, 0.7426]], "relaxed_in": "r²SCAN", "starting_structure": "a calculated one from the Open Quantum Materials Database"}, "values": {"refractive_index_at_long_wavelengths": 4.64, "electronic_permittivity": 21.5, "refractive_index_at_589_nm": 6.78, "refractive_index_at_589_nm_by_polarisation": {"across c": 6.84, "along c": 6.66}, "birefringence_at_long_wavelengths": 0.044, "birefringence_at_589_nm": 0.186, "abbe_number": null, "onset_of_direct_absorption_at_1_per_μm_eV": 1.44, "onset_above_band_gap_eV": 0.33, "onset_of_direct_absorption_at_10_per_μm_eV": 1.78, "direct_absorption_at_589_nm_per_μm": 51, "efficiency_of_an_ideal_solar_cell_0.5_μm_thick_by_direct_absorption_percent": 23.1}, "ground_state": {"method": "r²SCAN", "program": "dft", "energy_above_hull_meV_per_atom": 0, "magnetic_order": "none"}, "notes_on_the_results": {"notes": ["Every transition is moved up by 0.43 eV, which makes the least direct gap 1.42 eV, as in HSE06. The band gap in HSE06 is 1.10 eV, and without phonons nothing is absorbed between the two.", "The transition across r²SCAN's least direct gap, at Γ, is weak: its Kane energy 2|p|²/m is 0.84 eV, as a mean over polarisations (1.3 across c and 0.00 along c). That is summed over the 2 transitions within about 0.03 eV of the lowest. The first transition at that point whose mean Kane energy is 1 eV or more lies 0.05 eV higher.", "The polarisations' onsets lie close together: their spread, from where one reaches 1 per μm to where all do, is 0.04 eV.", "Up to 8 eV, the mean ε₂, smoothed, has a peak of 30 at 2.8 eV.", "Light of 589 nm lies above the direct gap, so the index there is the real part of a complex one, which we haven't tested and which can change fast with the wavelength. The mean index doesn't rise from 656 nm to 486, where it is 6.38 and 5.26, so it has no Abbe number.", "Sunlight (AM1.5G) offers 44.2 mA/cm² above the band gap of 1.10 eV, of which a film 500 nm thick on a mirror, with no reflection at its front, absorbs 31.3 by direct transitions. With only the radiative loss of a perfect absorber with that gap, a film's efficiency would be 23.1%. With so indirect a gap a real film also absorbs with a phonon's help, as silicon does, and could be far more efficient.", "The remaining notes are on the crystal's structure and ground state.", "Without spin–orbit coupling, a narrow gap in r²SCAN of a compound of Sb, Te, Hg or Tl can be too wide as well as too narrow."]}, "run_times": {"this_property": ["HSE06 single point with band energies (7 atoms, 108 k-points, bands at 3 k-points): 37 s on 16 vCPUs (AMD EPYC).", "r²SCAN single point with independent-particle optics, 2 runs (7 atoms, 256 k-points): 23 s (1 k-point for the optics, 36 empty bands) and 5.2 min (50 empty bands) on 4 vCPUs (AMD EPYC).", "Together these used 32 vCPU-minutes."]}}